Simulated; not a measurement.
{"film": "amorphous In–Ga–Zn oxide (In:Ga:Zn = 5:1:6)", "defect": "one added H", "method": "Plane-wave PAW DFT in VASP 6.6.1, with the potentials In_d, Ga_d_GW, Zn, O and H, at 450 eV, in a periodic amorphous cell of about 72 metal atoms, made self-consistent at the one k-point (¼, ¼, ¼). Each run begins with a rough one in PBEsol, which in a charged cell gives a BRMIX warning, as it starts from neutral atoms. Every run is a single point at a structure that r²SCAN relaxed in our DFT code, in a cell that a learned potential had quenched. A defect's structure is a minimum from a search about one site. It needn't be the lowest there, nor its charge the stable one. The cell has one defect for about 100 O, and a uniform background cancels any charge. Its O are matched to the perfect film's by the least movement, which also names any vacant site, and a distance from the defect is from the nearest of that site and its H. r²SCAN and LAK are meta-GGAs, and HSE06 is a screened hybrid. A shift is a core electron's binding energy, as XPS sees it, less its element's mean in the perfect cell. An initial-state shift has no hole, and is that of the depth of r²SCAN's 1s level, for the metals too. A shift with the hole comes from the cost in total energy of taking an electron from one atom's O 1s, In 3d, Ga 2p or Zn 2p shell and out of the cell, while the valence electrons relax, without spin, and the atoms and the other core electrons are held. That cost less the 1s level's depth is set against its mean over eight O, or two atoms of that metal, drawn at random from the perfect cell, and the difference is added to the initial-state shift. A defect's cell is aligned with the perfect one on the levels of the half of the atoms that lie furthest from the defect. The atoms described are any hydroxyl's O, the nearest metal to any H on metal and, where electrons are trapped, the nearby metal or pair of metals whose spheres gain most s electrons in r²SCAN. Beside an H, those must also match the metals that hold the electrons in our DFT code. If that leaves no O or no metal, the most changed one is added, which is that within 4 Å whose 1s level the defect moves most, up or down. In, Ga and Zn count as bonded to O within 2.65, 2.35 and 2.5 Å, and to H within 2.45, 2.2 and 2.25, and H to O within 1.3.", "film's_making": "The film is modelled by 7 cubic, periodic and stoichiometric cells of 162 atoms, with no surface and no hydrogen of their own. A learned potential cooled each from a melt, at 10 K/ps from 1,900 to 700 K, at no pressure. 1 more of this film's cells was dropped for beginning to crystallise. r²SCAN relaxed the cells to zero pressure, though a cube keeps a shear stress of about 1 GPa, and aged them: it put a vacancy (neutral, and +2) or a proton at each O, or a hydride beside each metal atom, relaxed, undid that and relaxed again, and kept any form that was over 0.04 eV lower with no O–O or metal–metal bond. A wider search can still find lower ones. A sputtered or ALD film isn't made so, and its structure may differ.", "known_errors": "An initial-state shift can have the wrong sign beside a defect: in our first 450 or so defects, r²SCAN's hole added 0.4 to 1.0 eV at a hydroxyl, and took 0.3 to 1.0 eV from a metal with trapped electrons, 0.2 ± 0.1 from a hydride's metal and 0.1 ± 0.2 from an O beside a vacancy. Beside a charged defect that was alone, with no free carriers, the shifts would be roughly 0.2 eV higher for each positive charge and lower for each negative one, which can be 100% of them, and that isn't added. The few drawn atoms leave the zero of the shifts with a hole unsure by about 0.04 eV, or 8% of a shift of 0.5 eV. In five defects' cells, a cutoff of 600 eV or four k-points moved r²SCAN's shifts by at most 0.01 eV, or 2% of their mean size. Between gases, such shifts were within about 5% of those of PySCF with all electrons, though each metal had only two or three gases. No larger cell was tried, and no second code has repeated a film.", "lab_check": "Against hydroxyls' measured O 1s shifts in eight crystalline hydroxides and oxyhydroxides, r²SCAN's were 14% (0.16 eV) off on average, mostly too small, which passes our bar of 25%. LAK's and HSE06's were 12% off. In amorphous InGaZnO₄, ZnGa₂O₄ and ZnAl₂O₄, seven separations of O 1s from a metal's line, less the same in that metal's own oxide, were 92% (0.23 eV) off in r²SCAN, which misses that bar, though the sources themselves scatter by 0.1 to 0.3 eV. The shifts of metal–metal bonds in GaSe and InSe had the right sign and were 33% too small, but are too few for a test. No shift at a vacancy or a hydride was checked.", "series": "XPS shifts: added H atoms in amorphous In–Ga–Zn oxide (In:Ga:Zn = 5:1:6)", "cell": {"name": "cell 2, site 109", "atoms_with_no_defect": "In30 Ga6 Zn36 O90", "side_Å": 12.76, "film's_density_g/cm³": 6.14}, "charge": "−1", "hydrogen_is": "H on metal", "atoms_within_4_Å_of_the_defect_or_described_below,_by_their_numbers_in_this_cell,_xyz_in_Å": "H 162: 0.00 0.00 0.00; Zn 68: 1.44 0.63 -0.29; Zn 57: -0.39 0.64 1.54; O 128: -1.42 -1.16 1.55; In 17: -0.19 -2.64 0.64; O 111: 1.78 1.71 1.34; O 109: 1.13 1.08 -2.33; O 74: -0.38 -2.49 -1.38; O 140: -0.95 2.56 -1.05; O 72: 1.80 -2.09 1.00; O 156: -1.56 2.20 1.59; O 116: 3.15 -0.15 -0.89; O 120: 0.37 0.34 3.38; In 20: -3.14 -1.42 -0.14; Ga 31: 0.07 2.64 -2.49; Zn 66: 2.81 -2.24 -0.64; O 86: -3.65 0.53 -0.88; Zn 64: 2.30 0.76 2.99; Zn 67: -2.88 2.32 -1.26", "about_this_form": ["This form came from a search for H on metal, which usually isn't the lowest at this charge: in r²SCAN a hydroxyl beside a metal–metal bond is often lower.", "The film doesn't go back once this defect is undone, so its changes include a lasting rearrangement."], "atoms": [{"line": "O 1s of atom 111", "is": "the most changed O within 4 Å", "neighbours_(and_how_many_O_each_metal_has)": "Zn at 1.97 Å (5 O), Zn at 1.98 Å (3 O), In at 2.06 Å (5 O), Zn at 2.43 Å (4 O)", "from_the_defect_Å": 2.81, "in_the_perfect_film": "Zn at 1.98 Å (4 O), Zn at 2.02 Å (4 O), Zn at 2.07 Å (5 O), In at 2.17 Å (5 O)", "moved_from_there_Å": 0.6, "initial-state_shift_in_r²SCAN_eV": -0.5, "of_which_the_change_from_the_perfect_film_eV": -0.93, "shift_with_the_hole_eV": {"r²SCAN": -0.51, "LAK": -0.52, "HSE06": -0.56}}, {"line": "Zn 2p of atom 68", "is": "the nearest metal to an H on metal", "neighbours": "O at 1.97, 1.98 and 2.12 Å; H at 1.60 Å; nearest metal Zn at 2.59 Å", "from_the_defect_Å": 1.6, "in_the_perfect_film": "O at 1.97, 1.97, 1.98 and 2.05 Å; nearest metal Zn at 2.85 Å", "moved_from_there_Å": 0.54, "initial-state_shift_in_r²SCAN_eV": 0.46, "of_which_the_change_from_the_perfect_film_eV": 0.13, "shift_with_the_hole_eV": {"r²SCAN": 0.19, "LAK": 0.16, "HSE06": 0.15}}], "other_atoms_within_4_Å": {"columns": "the atom (and its neighbours), its distance from the defect in Å, its initial-state shift in r²SCAN, and the change in that from the perfect film, in eV", "rows": ["Zn 57 (4 O and 1 H, was 4 O) 1.71 -0.03 -0.17", "O 128 (In3Zn) 2.40 -0.13 -0.50", "In 17 (5 O) 2.73 -0.29 -0.34", "O 109 (InGaZn2) 2.81 -0.02 -0.21", "O 74 (In2Zn, was InZn3) 2.88 -0.89 -0.86", "O 140 (InGaZn) 2.93 -0.45 -0.29", "O 72 (In2Zn, was In2Zn2) 2.94 0.11 -0.17", "O 156 (In2Zn) 3.13 -0.51 -0.20", "O 116 (InGaZn2) 3.28 0.27 0.12", "O 120 (InZn2, was In2Zn2) 3.41 -0.49 -0.35", "In 20 (5 O) 3.45 0.10 -0.19", "Ga 31 (4 O) 3.63 -0.37 -0.19", "Zn 66 (4 O, was 5 O) 3.64 0.39 0.09", "O 86 (InZn3) 3.79 -0.26 -0.35", "Zn 64 (5 O) 3.85 -0.12 -0.34", "Zn 67 (4 O) 3.90 -0.38 -0.17"]}, "initial-state_shifts_in_r²SCAN_of_the_cell's_90_O": {"mean_change_from_the_perfect_film_of_the_10_within_4_Å_eV": -0.37, "greatest_eV": {"here": 0.67, "at_the_same_sites_in_the_perfect_film": 0.75}, "number_over_+0.8_eV": {"here": 0, "at_the_same_sites_in_the_perfect_film": 0}}, "rough_addition_to_the_shifts_beside_the_defect_if_it_were_alone,_with_no_background_or_free_carriers,_as_a_point_charge_in_the_film's_calculated_static_permittivity_eV": -0.19, "mean_seconds_for_one_hole_on_16_vCPUs,_with_the_last_two_starting_from_r²SCAN's_orbitals": {"the start in PBEsol": 424, "r²SCAN": 528, "LAK": 630, "HSE06": 3010}, "run_times": ["r²SCAN ground state, with core levels and field gradients, in VASP, 2 runs (162 to 163 atoms): 593 to 599 s each on 16 vCPUs (AMD EPYC, Intel Xeon).", "single points with a core hole in r²SCAN, then LAK, then HSE06, in VASP, 2 runs (163 atoms): 4,472 to 4,718 s each on 16 vCPUs (AMD EPYC).", "LAK ground state, with core levels and field gradients, in VASP (163 atoms): 887 s on 16 vCPUs (AMD EPYC).", "HSE06 ground state, with core levels and field gradients, in VASP (163 atoms): 3,116 s on 16 vCPUs (AMD EPYC)."]}